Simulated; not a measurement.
{"formula": "SbPSe3", "space_group": "Pnma", "property": "electric field gradients and quadrupole couplings", "method": {"name": "r²SCAN+rVV10", "program": "dft", "known_error": "In our tests on 74 crystals, 83 quadrupole couplings of various elements lay typically 10% from the measured ones, and within 25% four times in five, though small ones can be far off."}, "notes": ["The gradients are for atoms at rest. Vzz is the tensor's principal value of largest size. A coupling is the size of eQVzz/h, for the isotope's tabulated quadrupole moment Q (Stone, IAEA, INDC(NDS)-0833, 2021). A site's number counts its element's sites in the structure's order.", "Spin–orbit coupling is left out, which can move the gradients at and beside Sb. In our tests it moved some heavy elements' by next to nothing, and Bi's in Bi₂Se₃ by over half."], "caution": "The crystal's structure or ground state is in some doubt; see the notes after the results.", "structure": {"cell": {"a": 9.251, "b": 3.777, "c": 14.223}, "sites": [["Sb", "4c", 0.0451, 0.25, 0.1405], ["P", "4c", 0.1398, 0.25, 0.5438], ["Se", "4c", 0.0147, 0.25, 0.3935], ["Se", "4c", 0.1773, 0.25, 0.9774], ["Se", "4c", 0.2833, 0.25, 0.7119]], "relaxed_in": "r²SCAN+rVV10", "starting_structure": "a calculated one from the Alexandria database"}, "values": {"sites": {"Sb": {"Vzz_1e21_V_per_m2": -20.7, "asymmetry": 0.16, "Vzz_axis": "at 39° to its shortest bond (to Se)", "isotope": "121Sb", "quadrupole_coupling_size_MHz": 272, "highest_NQR_line_MHz": 81.1}, "P": {"Vzz_1e21_V_per_m2": -1.8, "asymmetry": 0.05}, "Se1": {"Vzz_1e21_V_per_m2": -8.75, "asymmetry": 0.34}, "Se2": {"Vzz_1e21_V_per_m2": 14.2, "asymmetry": 0.61}, "Se3": {"Vzz_1e21_V_per_m2": -18.8, "asymmetry": 0.14}}}, "ground_state": {"method": "r²SCAN+rVV10", "program": "dft", "energy_above_hull_meV_per_atom": 92, "magnetic_order": "none"}, "notes_on_the_results": {"notes": ["By Löwdin's projections, Sb's p orbital along the axis of Vzz holds 0.99 electrons, and the two across it 0.79 each on average. These counts move charge from anions to cations, so they compare only between sites with like neighbours, and to about 0.03 electron. In our tests an imbalance of under 0.2 electron followed the gradient poorly.", "The remaining notes are on the crystal's structure and ground state.", "In r²SCAN+rVV10, a gap as narrow as this crystal's is often half the real one, or less."]}, "run_times": {"this_property": ["r²SCAN+rVV10 single point with electric field gradients (20 atoms, 84 k-points): 14 s on 16 vCPUs (AMD EPYC).", "r²SCAN+rVV10 single point (20 atoms, 84 k-points): 22 s on 16 vCPUs (AMD EPYC).", "Together these used 9.6 vCPU-minutes."]}}